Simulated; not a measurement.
{"material": "amorphous Hf₅₄Si₂₅Al₂₁ oxynitride with 30% N", "family": "amorphous high-κ oxides", "design": {"base": "Hf", "second": "Al", "second_percent": 21, "third": "Si", "third_percent": 25, "fourth": null, "fourth_percent": 0, "nitrogen": 30}, "nominal_atomic_percent": {"Al": 7.93, "Hf": 20.39, "N": 18.67, "O": 43.56, "Si": 9.44}, "method": "One cell of this glass, which learned potentials quenched from the melt and DFT then relaxed. One cell's values scatter about the glass's. Springs kept the hot anions from pairing. So fast a quench leaves more disorder than a real glass has, and the composition may really crystallise or unmix. VASP then calculated the cells in r²SCAN+rVV10 at one k-point, without spin. A learned potential proposes how the ions follow a strain or a field, and directions in which it slides are pinned. That can leave one cell's modulus a fifth too high. The moduli are Voigt's averages, an upper bound. Neighbours are counted within 1.32 times the cation's usual distance to its three nearest anions, and their means are over the cations. The mean bond length averages each kind of bond's median. The formation energy is from the elements' crystals and molecules, with no correction. The electrons' responses are plain r²SCAN's. The spectrum is of independent electrons on a finer mesh, with the empty bands raised by HSE06's shift. Tauc's line is fitted where α is 30,000 to 200,000 per cm, and no gap is given where it ends well below the cells' lowest transitions. The index is at 633 nm, from ε∞ in a finite field, with that spectrum's dispersion.", "check_against_measurements": {"summary": "Against measurements on dense films and bulk glasses of oxides and oxynitrides, this method's mean error, and its root-mean-square error in a change, were: density 1% low and 5% (45 cases); Young's modulus 18% low and 21% (29 cases); index 1% high and 3% (34 cases); dielectric constant κ 3% low and 37% (76 cases); Tauc gap 13% low and 23% (31 cases, and 1 with no value). Over amorphous materials of all sorts, they were 1% high and 2% for 50 bond lengths, and 1% high and 13% for 53 coordination numbers. No formation energy or thermal conductivity was compared.", "properties": {"density": {"bar": "met", "least_change_taken_as_resolved": "12%"}, "Young's modulus": {"bar": "missed, with an error in a change of 21% (23% among films), against a bar of 11% and 64% for predicting no change", "least_change_taken_as_resolved": "26%"}, "refractive index": {"bar": "missed, with an error in a change of 4.1% among films, against a bar of 3.5% and 19% for predicting no change", "least_change_taken_as_resolved": "7%"}, "dielectric constant κ": {"bar": "missed, with an error in a change of 37% (45% among films), against a bar of 15% and 90% for predicting no change", "least_change_taken_as_resolved": "57%"}, "Tauc gap": {"bar": "missed, with an error in a change of 23%, against a bar of 9% and 39% for predicting no change", "least_change_taken_as_resolved": "26%"}, "mean bond length": {"bar": "missed, with an error in a change of 2.7% among films, against a bar of 2% and 22% for predicting no change", "least_change_taken_as_resolved": "4%"}, "mean coordination number": {"bar": "missed, with an error in a change of 13% (15% among films), against a bar of 10% and 69% for predicting no change", "least_change_taken_as_resolved": "17%"}}}, "atoms_in_the_cell": {"Al": 8, "Hf": 21, "N": 20, "O": 44, "Si": 10}, "density_g_per_cm3": 6.955, "youngs_modulus_gpa": 165.187, "mean_coordination": 5.205, "mean_bond_length_angstrom": 1.988, "formation_energy_ev_per_atom": -2.768, "static_dielectric_constant": 13.497, "refractive_index": 2.079, "tauc_gap_ev": 4.058, "bulk_modulus_gpa": 137.068, "shear_modulus_gpa": 63.576, "electronic_dielectric_constant": 4.161, "hse06_gap_between_levels_at_gamma_ev": 3.999, "failures": [], "structure_from_the_learned_potential": {"cubic_cell_side_angstrom": 10.794, "positions_angstrom": {"Al": [[5.738, 4.153, 6.388], [7.718, 5.014, 1.354], [6.039, 0.969, 5.137], [3.583, 5.207, 3.819], [3.094, 0.646, 3.449], [0.821, 9.436, 6.682], [10.061, 2.177, 1.109], [9.13, 0.771, 5.538]], "Hf": [[2.069, 9.471, 9.714], [4.915, 5.137, 9.808], [6.92, 10.625, 8.065], [10.634, 4.089, 9.175], [1.415, 1.845, 6.676], [0.781, 4.898, 1.606], [9.335, 6.435, 3.319], [9.383, 3.998, 6.049], [5.348, 2.875, 1.632], [10.297, 9.617, 1.071], [1.832, 7.885, 2.464], [8.488, 8.152, 8.631], [6.427, 5.44, 3.949], [10.117, 0.772, 8.987], [2.503, 2.451, 9.919], [4.433, 10.604, 0.885], [4.617, 7.05, 6.311], [7.457, 3.038, 9.415], [7.198, 8.044, 0.884], [7.187, 0.091, 2.526], [4.972, 8.622, 3.543]], "N": [[6.436, 9.925, 4.358], [0.543, 6.469, 2.889], [0.314, 5.877, 10.278], [6.14, 7.332, 4.918], [10.596, 0.636, 0.181], [9.875, 5.709, 5.186], [6.582, 4.057, 0.257], [6.702, 8.957, 9.497], [7.975, 4.33, 3.078], [0.834, 2.356, 8.594], [4.981, 6.908, 8.275], [5.75, 9.284, 1.771], [8.753, 8.209, 4.33], [6.501, 1.92, 3.55], [4.504, 5.184, 5.46], [0.079, 3.125, 2.495], [5.66, 3.945, 8.245], [7.091, 6.574, 2.308], [0.308, 9.337, 2.989], [2.194, 10.681, 6.482]], "O": [[5.373, 2.373, 6.272], [2.882, 0.535, 10.377], [2.227, 4.211, 3.34], [0.657, 10.015, 8.405], [1.133, 3.456, 0.1], [4.132, 9.172, 10.037], [3.805, 1.462, 2.075], [8.227, 6.616, 10.205], [8.13, 1.195, 9.178], [0.885, 7.687, 6.392], [9.33, 3.122, 10.466], [2.88, 5.092, 9.432], [8.956, 2.44, 4.736], [7.296, 8.823, 6.799], [10.008, 8.319, 10.078], [8.935, 0.032, 3.856], [0.671, 3.312, 5.369], [7.493, 0.774, 6.276], [3.838, 8.777, 5.506], [5.004, 10.528, 7.123], [9.373, 6.967, 7.431], [2.415, 6.359, 0.894], [1.819, 1.589, 4.131], [5.786, 1.476, 8.889], [2.177, 7.592, 9.153], [3.32, 2.329, 7.935], [7.287, 4.516, 5.697], [3.3, 9.78, 2.725], [8.806, 3.846, 8.076], [9.371, 7.689, 1.466], [4.933, 4.517, 2.847], [8.528, 1.829, 2.02], [1.473, 8.903, 0.681], [8.271, 9.857, 1.2], [9.49, 5.358, 1.226], [3.513, 6.993, 3.446], [4.114, 3.342, 0.038], [5.472, 6.943, 10.77], [4.222, 0.514, 4.824], [6.016, 1.022, 0.91], [0.25, 5.064, 7.38], [10.211, 1.453, 6.784], [10.297, 10.013, 5.631], [8.96, 10.018, 8.215]], "Si": [[10.616, 6.455, 6.536], [9.873, 9.463, 4.115], [7.298, 8.605, 5.17], [1.975, 6.296, 10.084], [8.048, 2.682, 3.367], [5.267, 8.039, 9.507], [4.938, 2.392, 7.877], [9.75, 6.777, 0.095], [1.115, 3.036, 3.787], [3.771, 10.318, 6.107]]}}, "structure_relaxed_by_dft": {"cubic_cell_side_angstrom": 10.768, "positions_angstrom": {"Al": [[5.726, 4.14, 6.398], [7.688, 5.019, 1.354], [6.022, 0.959, 5.127], [3.565, 5.179, 3.82], [3.078, 0.633, 3.441], [0.819, 9.415, 6.673], [10.03, 2.181, 1.088], [9.112, 0.77, 5.526]], "Hf": [[2.07, 9.463, 9.68], [4.897, 5.116, 9.81], [6.907, 10.603, 8.053], [10.601, 4.082, 9.147], [1.422, 1.868, 6.642], [0.783, 4.882, 1.592], [9.315, 6.419, 3.315], [9.342, 3.987, 6.038], [5.322, 2.859, 1.639], [10.292, 9.6, 1.067], [1.854, 7.861, 2.447], [8.465, 8.124, 8.583], [6.395, 5.422, 3.952], [10.095, 0.762, 8.952], [2.485, 2.444, 9.9], [4.417, 10.576, 0.87], [4.566, 7.025, 6.288], [7.429, 3.023, 9.403], [7.197, 8.042, 0.877], [7.17, 0.097, 2.508], [4.982, 8.582, 3.51]], "N": [[6.415, 9.89, 4.351], [0.551, 6.457, 2.859], [0.321, 5.878, 10.26], [6.122, 7.302, 4.931], [10.595, 0.646, 0.173], [9.88, 5.682, 5.155], [6.551, 4.059, 0.266], [6.693, 8.939, 9.489], [7.97, 4.345, 3.083], [0.83, 2.358, 8.567], [4.977, 6.887, 8.242], [5.747, 9.281, 1.758], [8.729, 8.188, 4.326], [6.484, 1.925, 3.547], [4.498, 5.151, 5.447], [0.069, 3.115, 2.486], [5.639, 3.927, 8.245], [7.06, 6.577, 2.316], [0.326, 9.317, 2.988], [2.186, 10.658, 6.489]], "O": [[5.369, 2.36, 6.267], [2.882, 0.533, 10.34], [2.21, 4.199, 3.333], [0.641, 9.98, 8.386], [1.104, 3.445, 0.095], [4.125, 9.144, 10.012], [3.779, 1.467, 2.072], [8.206, 6.602, 10.17], [8.113, 1.183, 9.162], [0.902, 7.665, 6.37], [9.287, 3.128, 10.443], [2.855, 5.058, 9.401], [8.936, 2.435, 4.728], [7.278, 8.785, 6.803], [9.983, 8.313, 10.048], [8.914, 0.034, 3.842], [0.658, 3.319, 5.353], [7.477, 0.763, 6.258], [3.821, 8.759, 5.484], [4.999, 10.508, 7.105], [9.35, 6.913, 7.398], [2.434, 6.35, 0.882], [1.815, 1.584, 4.149], [5.763, 1.461, 8.89], [2.183, 7.582, 9.111], [3.299, 2.324, 7.912], [7.27, 4.497, 5.691], [3.312, 9.752, 2.71], [8.778, 3.825, 8.056], [9.351, 7.681, 1.462], [4.909, 4.493, 2.846], [8.496, 1.84, 2.003], [1.48, 8.884, 0.675], [8.267, 9.842, 1.2], [9.463, 5.353, 1.221], [3.517, 6.957, 3.453], [4.085, 3.346, 0.053], [5.452, 6.925, 10.747], [4.205, 0.518, 4.813], [5.998, 1.028, 0.903], [0.265, 5.047, 7.361], [10.197, 1.453, 6.766], [10.275, 9.99, 5.624], [8.938, 9.989, 8.179]], "Si": [[10.605, 6.43, 6.508], [9.853, 9.442, 4.106], [7.275, 8.581, 5.171], [1.976, 6.288, 10.044], [8.029, 2.692, 3.36], [5.263, 8.016, 9.477], [4.92, 2.371, 7.865], [9.731, 6.77, 0.089], [1.1, 3.024, 3.777], [3.756, 10.295, 6.096]]}}, "run_times": ["melt and quench on the learned potential PET-MAD-S 1.6, 6 runs (98 to 103 atoms): 5,179 to 8,609 s each on 4 vCPUs (AMD EPYC).", "r²SCAN+rVV10 relaxation in VASP, 6 runs (98 to 103 atoms): 268 to 885 s each on 16 vCPUs (AMD EPYC, Intel Xeon).", "r²SCAN response to a field in VASP, 4 runs (98 to 103 atoms): 698 to 1,899 s each on 16 vCPUs (AMD EPYC, Intel Xeon).", "r²SCAN+rVV10 force constants in VASP, 4 runs (98 to 103 atoms): 442 to 910 s each on 16 vCPUs (Intel Xeon).", "r²SCAN+rVV10 elastic constants in VASP, 6 runs (98 to 103 atoms): 672 to 1,447 s each on 16 vCPUs (AMD EPYC, Intel Xeon).", "HSE06 levels in VASP, 4 runs (98 to 103 atoms): 127 to 196 s each on 16 vCPUs (AMD EPYC, Intel Xeon).", "r²SCAN optical spectrum in VASP, 4 runs (98 to 103 atoms): 442 to 568 s each on 16 vCPUs (AMD EPYC, Intel Xeon)."]}